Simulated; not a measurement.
{"series": "Displacing C, bonded to 4 Si, in SiC (zinc blende structure)", "what_changes": "the kick's direction (indexed in cubic axes)", "about": "These values are gathered from the members' own records, and the series may have further members that aren't given here. A pair of members is compared in the methods that have both. The methods disagree on it if two put it in opposite orders, each by more than any stated margin, and it's otherwise too close to tell if one is within that margin. Signs are counted likewise. A percentage is null where the mean size is within the margin. Agreement between methods doesn't show that they're right.", "quantities": [{"quantity": "the threshold displacement energy for any lasting damage, in eV", "methods_and_checks": ["Molecular dynamics in r²SCAN, in VASP, from rest, in cells of about 140 to 200 atoms. The damage may be among any of the crystal's elements, and not only the struck one. In tetrahedral semiconductors this method passed its check against measurements. It sets r²SCAN's least threshold for a vacancy and an interstitial, over 10 to 16 directions, against one study's least threshold for each atom, as measured by irradiation with electrons: Si in Si, 10.4 against 12.9 eV (−19%, Loferski and Rappaport, Phys. Rev. 111, 432 (1958)); Ge in Ge, 9.52 against 14.5 eV (−34%, Loferski and Rappaport, Phys. Rev. 111, 432 (1958)); C in diamond, 31.1 against 35 eV (−11%, Phys. Rev. B 14, 3690 (1976)); C in SiC (3C), 18 against 21 eV (−14%, Limoge, C. R. Physique 9, 370 (2008)); As in GaAs, 10.4 against 10 eV (+4%, Barry et al., IEEE Trans. Nucl. Sci. 37, 1726 (1990)); P in InP, 10.4 against 8 eV (+30%, Massarani and Bourgoin, Phys. Rev. B 34, 2470 (1986)); Ga in GaN, 23.7 against 19 eV (+25%, IEEE Trans. Nucl. Sci. (2002)). The median error is 19%, against a pass mark of 25%. Of the 13 pairs whose measured values differ by a factor of 1.5 or more, 11 are in the right order, against a mark of 80%, and the error in their log ratios is 32% of those ratios' size, against a mark of 50%. Our rule for an empty site was changed after InP's first results had been seen. That is 7 of the 14 atoms that were planned, and the rest were left out for their cost and their little use in chips. Indium in InP wasn't among them, as its two measurements disagree (3 to 4 eV, and 6.7), but our 10.4 eV is at least 55% over both, and with 6.7 the pairs' order would just miss its mark. Our damage may be among any element and has to last only a picosecond or less, whereas a measurement is put down to one element, and sees only defects that last far longer."], "members": [{"member": "about 3° off [1 0 0], 52° from pointing at a bonded neighbour", "r²SCAN": 18.0, "RPBE": 16.4}, {"member": "about 3° off [1 1 1], 68° from pointing at a bonded neighbour", "r²SCAN": 19.7}, {"member": "about 3° off [−1 −1 −1], 3° from pointing at a bonded neighbour", "note": "The site that is emptied is one of Si.", "r²SCAN": 44.8}, {"member": "about 3° off [1 1 0], 33° from pointing at a bonded neighbour", "note": "At 24.8 eV a site of C is filled only by an atom of Si that is 0.60 bonds from it, and could also be called empty, so the threshold for a vacancy may rest on our rule for an empty site.", "r²SCAN": 23.7}, {"member": "random direction 1, along [−0.2 −1 −0.57], 29° from pointing at a bonded neighbour", "note": "In this direction the damage was watched three times as long as in others, since that of one kick had healed, or seemed to change, after the usual time. The damage at 61.6 eV lies in a narrow window, since the next stronger kick that was tried, 74.0 eV, left none.", "r²SCAN": 59.0}, {"member": "random direction 2, along [−0.08 −1 −0.75], 33° from pointing at a bonded neighbour", "note": "The damage at 29.7 eV lies in a narrow window, since the next stronger kick that was tried, 32.6 eV, left none.", "r²SCAN": 28.4}, {"member": "random direction 3, along [0.32 −0.48 1], 26° from pointing at a bonded neighbour", "r²SCAN": 37.4}, {"member": "random direction 4, along [1 0.08 0.09], 55° from pointing at a bonded neighbour", "r²SCAN": 21.6}, {"member": "random direction 5, along [0.75 0.4 1], 54° from pointing at a bonded neighbour", "r²SCAN": 26.0}, {"member": "random direction 6, along [0.17 −1 0.01], 48° from pointing at a bonded neighbour", "r²SCAN": 19.7}]}, {"quantity": "the threshold displacement energy for a vacancy and an interstitial, in eV", "methods_and_checks": ["Molecular dynamics in r²SCAN, in VASP, from rest, in cells of about 140 to 200 atoms. The damage may be among any of the crystal's elements, and not only the struck one. In tetrahedral semiconductors this method passed its check against measurements. It sets r²SCAN's least threshold for a vacancy and an interstitial, over 10 to 16 directions, against one study's least threshold for each atom, as measured by irradiation with electrons: Si in Si, 10.4 against 12.9 eV (−19%, Loferski and Rappaport, Phys. Rev. 111, 432 (1958)); Ge in Ge, 9.52 against 14.5 eV (−34%, Loferski and Rappaport, Phys. Rev. 111, 432 (1958)); C in diamond, 31.1 against 35 eV (−11%, Phys. Rev. B 14, 3690 (1976)); C in SiC (3C), 18 against 21 eV (−14%, Limoge, C. R. Physique 9, 370 (2008)); As in GaAs, 10.4 against 10 eV (+4%, Barry et al., IEEE Trans. Nucl. Sci. 37, 1726 (1990)); P in InP, 10.4 against 8 eV (+30%, Massarani and Bourgoin, Phys. Rev. B 34, 2470 (1986)); Ga in GaN, 23.7 against 19 eV (+25%, IEEE Trans. Nucl. Sci. (2002)). The median error is 19%, against a pass mark of 25%. Of the 13 pairs whose measured values differ by a factor of 1.5 or more, 11 are in the right order, against a mark of 80%, and the error in their log ratios is 32% of those ratios' size, against a mark of 50%. Our rule for an empty site was changed after InP's first results had been seen. That is 7 of the 14 atoms that were planned, and the rest were left out for their cost and their little use in chips. Indium in InP wasn't among them, as its two measurements disagree (3 to 4 eV, and 6.7), but our 10.4 eV is at least 55% over both, and with 6.7 the pairs' order would just miss its mark. Our damage may be among any element and has to last only a picosecond or less, whereas a measurement is put down to one element, and sees only defects that last far longer."], "members": [{"member": "about 3° off [1 0 0], 52° from pointing at a bonded neighbour", "r²SCAN": 18.0}, {"member": "about 3° off [1 1 1], 68° from pointing at a bonded neighbour", "r²SCAN": 21.6}, {"member": "about 3° off [−1 −1 −1], 3° from pointing at a bonded neighbour", "note": "The site that is emptied is one of Si.", "r²SCAN": 44.8}, {"member": "about 3° off [1 1 0], 33° from pointing at a bonded neighbour", "note": "At 24.8 eV a site of C is filled only by an atom of Si that is 0.60 bonds from it, and could also be called empty, so the threshold for a vacancy may rest on our rule for an empty site.", "r²SCAN": 26.0}, {"member": "random direction 1, along [−0.2 −1 −0.57], 29° from pointing at a bonded neighbour", "note": "In this direction the damage was watched three times as long as in others, since that of one kick had healed, or seemed to change, after the usual time. The damage at 61.6 eV lies in a narrow window, since the next stronger kick that was tried, 74.0 eV, left none.", "r²SCAN": 77.5}, {"member": "random direction 2, along [−0.08 −1 −0.75], 33° from pointing at a bonded neighbour", "note": "The damage at 29.7 eV lies in a narrow window, since the next stronger kick that was tried, 32.6 eV, left none.", "r²SCAN": 34.2}, {"member": "random direction 3, along [0.32 −0.48 1], 26° from pointing at a bonded neighbour", "r²SCAN": 37.4}, {"member": "random direction 4, along [1 0.08 0.09], 55° from pointing at a bonded neighbour", "r²SCAN": 21.6}, {"member": "random direction 5, along [0.75 0.4 1], 54° from pointing at a bonded neighbour", "r²SCAN": 26.0}, {"member": "random direction 6, along [0.17 −1 0.01], 48° from pointing at a bonded neighbour", "r²SCAN": 19.7}]}, {"quantity": "the energy stored in the relaxed damage that the weakest damaging kick leaves, in eV", "methods_and_checks": ["Single points in VASP, without spin, on the damage that r²SCAN's molecular dynamics left, relaxed in r²SCAN. The members' damage may be of different kinds. These energies haven't been checked against measurements."], "members": [{"member": "about 3° off [1 0 0], 52° from pointing at a bonded neighbour", "r²SCAN": 11.54, "PBEsol": 10.49, "RPBE": 10.77, "HSE06": 11.52}, {"member": "about 3° off [1 1 1], 68° from pointing at a bonded neighbour", "r²SCAN": 6.45, "PBEsol": 5.8, "RPBE": 5.98, "HSE06": 6.36}, {"member": "about 3° off [−1 −1 −1], 3° from pointing at a bonded neighbour", "note": "The site that is emptied is one of Si.", "r²SCAN": 14.46, "PBEsol": 13.8, "RPBE": 14.06, "HSE06": 14.75}, {"member": "about 3° off [1 1 0], 33° from pointing at a bonded neighbour", "note": "At 24.8 eV a site of C is filled only by an atom of Si that is 0.60 bonds from it, and could also be called empty, so the threshold for a vacancy may rest on our rule for an empty site.", "r²SCAN": 7.7, "PBEsol": 6.8, "RPBE": 7.03, "HSE06": 7.55}, {"member": "random direction 1, along [−0.2 −1 −0.57], 29° from pointing at a bonded neighbour", "note": "In this direction the damage was watched three times as long as in others, since that of one kick had healed, or seemed to change, after the usual time. The damage at 61.6 eV lies in a narrow window, since the next stronger kick that was tried, 74.0 eV, left none.", "r²SCAN": 9.56, "PBEsol": 8.5, "RPBE": 8.76, "HSE06": 9.26}, {"member": "random direction 2, along [−0.08 −1 −0.75], 33° from pointing at a bonded neighbour", "note": "The damage at 29.7 eV lies in a narrow window, since the next stronger kick that was tried, 32.6 eV, left none.", "r²SCAN": 6.41, "PBEsol": 5.76, "RPBE": 5.94, "HSE06": 6.32}, {"member": "random direction 3, along [0.32 −0.48 1], 26° from pointing at a bonded neighbour", "r²SCAN": 11.66, "PBEsol": 10.51, "RPBE": 10.95, "HSE06": 11.65}, {"member": "random direction 4, along [1 0.08 0.09], 55° from pointing at a bonded neighbour", "r²SCAN": 11.7, "PBEsol": 10.7, "RPBE": 10.98, "HSE06": 11.74}, {"member": "random direction 5, along [0.75 0.4 1], 54° from pointing at a bonded neighbour", "r²SCAN": 11.53, "PBEsol": 10.52, "RPBE": 10.82, "HSE06": 11.54}, {"member": "random direction 6, along [0.17 −1 0.01], 48° from pointing at a bonded neighbour", "r²SCAN": 11.51, "PBEsol": 10.44, "RPBE": 10.72, "HSE06": 11.48}], "agreement": {"margin": 0.2, "all methods": {"on_each_member's_sign": {"agree": 10, "disagree": 0}, "on_each_pair's_order": {"agree": 34, "disagree": 0, "too_close_to_tell": 11}}, "PBEsol against r²SCAN": {"on_each_member's_sign": {"agree": 10, "disagree": 0}, "on_each_pair's_order": {"agree": 34, "disagree": 0, "too_close_to_tell": 11}, "mean_difference": -0.92, "mean_absolute_difference_as_percent_of_the_mean_size": 9.0, "mean_absolute_difference_in_changes_between_members_as_percent_of_their_mean_size": 7.3}, "RPBE against r²SCAN": {"on_each_member's_sign": {"agree": 10, "disagree": 0}, "on_each_pair's_order": {"agree": 34, "disagree": 0, "too_close_to_tell": 11}, "mean_difference": -0.651, "mean_absolute_difference_as_percent_of_the_mean_size": 6.3, "mean_absolute_difference_in_changes_between_members_as_percent_of_their_mean_size": 5.5}, "HSE06 against r²SCAN": {"on_each_member's_sign": {"agree": 10, "disagree": 0}, "on_each_pair's_order": {"agree": 34, "disagree": 0, "too_close_to_tell": 11}, "mean_difference": -0.035, "mean_absolute_difference_as_percent_of_the_mean_size": 1.0, "mean_absolute_difference_in_changes_between_members_as_percent_of_their_mean_size": 5.5}}}]}